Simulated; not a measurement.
{"formula": "Li4DyY3S8", "space_group": "R-3m", "property": "Bader charges", "method": {"name": "r²SCAN, with Bader's analysis of the density", "program": "our DFT code", "known_error": "In our tests on ten compounds of lanthanides with 4f in the core, our DFT code's charge on the lanthanide was 0.03 to 0.08 e higher than VASP's, and no other element's differed by more."}, "notes": ["A Bader charge is not an oxidation state: in a salt it's usually smaller, and in an alloy it also counts how the atoms share the space.", "Our own script averages the atoms' charges, and gives any maximum of the density on a bond between two like atoms of a non-metal or metalloid to those atoms.", "The remaining notes are on the crystal's structure and ground state.", "Dy is calculated as trivalent, with its 4f electrons held in the core, so their moment and levels are left out. Its PAW file is pslibrary's, regenerated with an added f projector that was set by agreement with VASP.", "The gap in r²SCAN is usually too narrow, but the 4f levels that are left out, above all Pr's and Tb's, can really lie inside a wide gap, and make the real one narrower still."], "structure": {"cell": {"a": 7.815, "c": 18.521}, "sites": [["Li", "3a", 0, 0, 0], ["Li", "9e", 0.5, 0, 0], ["Dy", "3b", 0, 0, 0.5], ["Y", "9d", 0.5, 0, 0.5], ["S", "6c", 0, 0, 0.2499], ["S", "18h", 0.1665, 0.8335, 0.5832]], "relaxed_in": "r²SCAN", "starting_structure": "a calculated one from the Alexandria database"}, "values": {"mean_charges_e": {"Li": 0.91, "Dy": 1.95, "Y": 2.02, "S": -1.46}, "mean_basin_volumes_Å3": {"Li": 4.0, "Dy": 15.3, "Y": 14.1, "S": 31.7}}, "ground_state": {"method": "r²SCAN", "program": "our DFT code", "energy_above_hull_meV_per_atom": 0, "magnetic_order_without_4f_moments": "none"}, "run_times": {"this_property": ["Our DFT code, r²SCAN single point with Bader charges (16 atoms, 5×5×5 k-mesh): 18 s on 4 vCPUs (Intel Xeon)."]}}